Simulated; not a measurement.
{"formula": "MnVF5", "space_group": "C2/c", "property": "electronic permittivity and Born charges", "method": {"name": "HSE06 perturbation theory, with the ions held, on the structure from r²SCAN+U (U = 1.7 eV on Mn and 1 eV on V), in its magnetic order", "program": "dft", "known_error": "In our tests of HSE06 on 15 magnetic insulators, beside four in which it gave no value or didn't finish, the electronic permittivity was typically 6% from the measured one, and no crystal's mean error was much over 10%, except in two compounds of Eu, whose values were 20 and 51% too high."}, "notes": ["The indices and the reflectance, at normal incidence, hold well below the gap and above the vibrations, and the polarisability is by Clausius and Mossotti's relation. A single permittivity is a mean over directions, and the single index and the reflectance follow from the mean electronic permittivity. The principal indices are listed lowest first, and the birefringence is their spread.", "Tensors have x along a and y in the plane of a and b, and a Born tensor is that of the atom at its site's listed position, with a row for each direction of the field. An element's sites are numbered in the structure's order.", "The structure's stability wasn't tested in HSE06.", "The remaining notes are on the crystal's structure and ground state.", "In our tests on five chlorides and bromides, the gap in r²SCAN with a U was up to 1.5 eV too narrow. We have tested no fluoride, whose gap may be several eV too narrow.", "r²SCAN+U can choose the wrong magnetic order, or give one to a crystal that really has none."], "structure": {"cell": {"a": 8.726, "b": 6.284, "c": 7.536, "beta": 115.94}, "sites": [["Mn", "4e", 0, 0.4613, 0.25], ["V", "4a", 0, 0, 0], ["F", "4e", 0, 0.1075, 0.25], ["F", "8f", 0.0199, 0.2995, 0.9612], ["F", "8f", 0.2404, 0.0318, 0.6297]], "relaxed_in": "r²SCAN+U (U = 1.7 eV on Mn and 1 eV on V)", "starting_structure": "a calculated one from the Alexandria database"}, "values": {"electronic_permittivity": 2.34, "refractive_index": 1.53, "principal_refractive_indices": [1.486, 1.538, 1.566], "birefringence": 0.081, "reflectance_below_the_gap": 0.044, "electronic_polarisability_Å3_per_formula_unit": 6.86, "electronic_permittivity_tensor": [[2.41, 0, 0.1], [0, 2.37, 0], [0.1, 0, 2.26]], "born_charges_e": [{"site": "Mn", "mean": 2.52, "tensor": [[2.62, 0, 0.1], [0, 2.57, 0], [0.14, 0, 2.38]]}, {"site": "V", "mean": 3.43, "tensor": [[3.59, -0.15, 0.39], [-0.04, 3.61, 0.09], [0.34, 0.05, 3.08]]}, {"site": "F1", "mean": -1.14, "tensor": [[-0.77, 0, 0.53], [0, -1.05, 0], [0.53, 0, -1.6]]}, {"site": "F2", "mean": -1.21, "tensor": [[-0.74, -0.2, 0.17], [-0.14, -1.89, 0.21], [0.17, 0.28, -0.99]]}, {"site": "F3", "mean": -1.2, "tensor": [[-1.97, -0.12, -0.67], [-0.06, -0.68, -0.05], [-0.68, -0.07, -0.94]]}]}, "ground_state": {"method": "r²SCAN+U", "program": "dft", "energy_above_hull_meV_per_atom": 6, "magnetic_order": "ferromagnetic"}, "run_times": {"this_property": ["HSE06 single point (14 atoms, 30 k-points, spin-polarised): 3.9 min on 16 vCPUs (Intel Xeon).", "HSE06 DFPT permittivity and Born charges with their ground state (14 atoms, 30 k-points, further k-points of its own for the field's response, spin-polarised): 3.0 min on 32 vCPUs (Intel Xeon).", "Together these used 2.6 vCPU-hours."]}}